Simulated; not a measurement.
{"formula": "Ba3Sr", "space_group": "Cmcm", "property": "orbital make-up of the electronic states", "method": {"name": "r²SCAN, with Löwdin's projections of the states", "program": "our DFT code", "known_error": "In our tests on 61 crystals, our DFT code and VASP agreed within 0.05 eV on a centre and 1 point on a share nine times in ten, but another choice of orbitals often changes a share by 10 to 60% of itself, and typically moves a centre by 0.1 eV, or by 0.3 for an early metal's d and 0.7 for a metal's p."}, "notes": ["Our DFT code projects the states on free atoms' orbitals, made orthogonal by Löwdin's method, and our own script averages over energy, so counts and shares are approximate.", "A shell's centre is the mean energy of the middle 80% of its filled states, over all its element's atoms, and its marks are the means around their 10% and 90% points. Its count includes its share of the bonds, so a formally empty shell has one too.", "Energies are from the Fermi level, and states are counted down to −17 eV. A shell may have gaps between its marks, so its centre is a mean and needn't be a level. Weight in a distant band can pull a mark far out, and the centre too.", "Densities of states are of both spins, and are converged to about 5%, except beside narrow peaks and in dips. Those at the Fermi level are averaged over about 0.1 eV, so beside a steep edge they take in its tail.", "The rest of the states lies in shells that aren't named, such as most elements' outer s, or in no orbital, as between the atoms. Most metals' empty p shells aren't projected on, so their neighbours' counts and shares take in part of that weight.", "The empty d shells of Ba and Sr are projected on for the shares, and not for the counts.", "The d shells of Ba and Sr are wide enough to take in part of the neighbours' states, so their weight at the Fermi level can be too high.", "These states are calculated without spin–orbit coupling, which would split Ba 5p."], "structure": {"cell": {"a": 9.647, "b": 14.556, "c": 7.203}, "sites": [["Ba", "4c", 0, 0.1228, 0.25], ["Ba", "8g", 0.2491, 0.372, 0.25], ["Sr", "4c", 0, 0.6219, 0.25]], "relaxed_in": "r²SCAN", "starting_structure": "a calculated one from the Alexandria database"}, "values": {"filled_shells": {"Ba 5p": {"electrons_per_atom": 6.0, "centre_eV": -14.68, "lower_mark_eV": -14.8, "upper_mark_eV": -14.5}}, "states_at_the_fermi_level_per_eV_per_atom": 0.89, "mean_states_per_eV_per_atom_in_ranges_from_the_fermi_level": {"−1.5 to 0 eV": 1.06, "−0.3 to 0 eV": 1.03, "0 to 0.3 eV": 0.86, "0 to 1.5 eV": 1.96}, "shares_at_the_fermi_level_percent": {"Ba 5d": 71, "Sr 4d": 18, "the rest": 11}, "states_at_the_fermi_level_per_eV_per_atom_of_its_element": {"Ba 5d": 0.84, "Sr 4d": 0.64}}, "ground_state": {"method": "r²SCAN", "program": "our DFT code", "energy_above_hull_meV_per_atom": null, "magnetic_order": "ferrimagnetic"}, "notes_on_the_results": {"notes": ["Within 1.5 eV of the Fermi level the density of states, per eV and atom and averaged over about 0.1 eV, is highest (2.72) at +1.30 eV.", "The remaining notes are on the crystal's structure and ground state.", "The spin density's absolute value adds up to 2.51 μB per formula unit, and the moments within atomic spheres, without their signs, to 0.04. Before it's relaxed, this state lies 39 meV per atom below the one without spin. DFT often gives a metal weak moments that the real one lacks, so this one's may not be real.", "The energy above the hull has no value, since the competing phases weren't searched for spins that no one atom holds, which could lower them too."]}, "run_times": {"this_property": ["Our DFT code, r²SCAN single point with density of states, 4 runs (8 atoms, 5×5×5 k-mesh, 576-point k-mesh for the density of states, spin-polarised): 3.1 to 10 min each on 16 vCPUs (Intel Xeon), summing to 22 min.", "Of these, the runs added for the analysis of the shells (methods run: r²SCAN) used 2.2 vCPU-hours.", "Of these, the runs added for the analysis of the Fermi level (methods run: r²SCAN) used 3.5 vCPU-hours.", "A calculation may also rest on runs that weren't added for it."]}}